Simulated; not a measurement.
{"formula": "SrZn2AlSn", "space_group": "I4mm", "property": "electric field gradients and quadrupole couplings", "method": {"name": "r²SCAN", "program": "dft", "known_error": "In our tests on 74 crystals, 83 quadrupole couplings of various elements lay typically 10% from the measured ones, and within 25% four times in five, though small ones can be far off."}, "notes": ["The gradients are for atoms at rest. Vzz is the tensor's principal value of largest size. A coupling is the size of eQVzz/h, for the isotope's tabulated quadrupole moment Q (Stone, IAEA, INDC(NDS)-0833, 2021).", "Spin–orbit coupling is left out, which can move the gradients at and beside Sn. In our tests it moved some heavy elements' by next to nothing, and Bi's in Bi₂Se₃ by over half."], "caution": "Some of these results are doubtful; see the notes after them.", "structure": {"cell": {"a": 4.457, "c": 11.346}, "sites": [["Sr", "2a", 0, 0, 0], ["Zn", "4b", 0, 0.5, 0.235], ["Al", "2a", 0, 0, 0.6177], ["Sn", "2a", 0, 0, 0.3773]], "relaxed_in": "r²SCAN", "starting_structure": "a calculated one from the Open Quantum Materials Database"}, "values": {"sites": {"Sr": {"Vzz_1e21_V_per_m2": 1.99, "asymmetry": 0.0, "isotope": "87Sr", "quadrupole_coupling_size_MHz": 14.7, "highest_NQR_line_MHz": 2.45}, "Zn": {"Vzz_1e21_V_per_m2": -3.33, "asymmetry": 0.36, "isotope": "67Zn", "quadrupole_coupling_size_MHz": 9.83, "highest_NQR_line_MHz": 2.88}, "Al": {"Vzz_1e21_V_per_m2": 0.43, "asymmetry": 0.0, "Vzz_axis": "along c (towards a neighbouring Sn)", "isotope": "27Al", "quadrupole_coupling_size_MHz": 1.51, "highest_NQR_line_MHz": 0.452}, "Sn": {"Vzz_1e21_V_per_m2": -0.54, "asymmetry": 0.0}}}, "ground_state": {"method": "r²SCAN", "program": "dft", "energy_above_hull_meV_per_atom": 39, "magnetic_order": "none"}, "notes_on_the_results": {"notes": ["By Löwdin's projections, Al's p orbital along the axis of Vzz holds 0.84 electrons, and the two across it 0.99 each on average. These counts move charge from anions to cations, so they compare only between sites with like neighbours, and to about 0.03 electron. In our tests an imbalance of under 0.2 electron followed the gradient poorly.", "At Sr, Zn and Sn, a coarser mesh of k-points may change the gradient by up to a quarter, or by 0.04 × 10²¹ V/m² where it is small."]}, "run_times": {"this_property": ["r²SCAN single point with electric field gradients (5 atoms, 3,888 k-points): 14 s on 16 vCPUs (AMD EPYC).", "r²SCAN single point with electric field gradients (5 atoms, 1,600 k-points): 12 s on 4 vCPUs (AMD EPYC).", "r²SCAN single point (5 atoms, 864 k-points): 11 s on 4 vCPUs (AMD EPYC).", "Together these used 5.3 vCPU-minutes."]}}